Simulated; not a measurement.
{"formula": "YNi2Cu3", "space_group": "P6/mmm", "property": "plasma frequency and Fermi velocity", "method": {"name": "r²SCAN", "program": "The DFT code and BoltzTraP2 26.3.1", "known_error": "In our tests on 28 metals, its plasma frequencies missed the measured ones by 13% in the median and were mostly too high, most of all in the magnets Fe and FeSn, at 1.7 and 2.6 times the measured."}, "notes": ["BoltzTraP2 interpolated the bands from 216 irreducible k-points. The sums over the Fermi surface are at 300 K, without spin–orbit coupling. The plasma frequency is Drude's, unscreened. All electrons are taken to have one mean free path λ, which isn't calculated. Correlations that make electrons heavier are left out."], "structure": {"cell": {"a": 4.898, "c": 4.008}, "sites": [["Y", "1a", 0, 0, 0], ["Ni", "2c", "1/3", "2/3", 0], ["Cu", "3g", 0.5, 0, 0.5]], "relaxed_in": "r²SCAN", "starting_structure": "a calculated one from the Open Quantum Materials Database"}, "values": {"plasma_frequency_eV": 4.14, "rms_fermi_velocity_1e5_m_per_s": 5.15, "resistivity_times_mean_free_path_1e-16_ohm_m2": 16.6, "lowest_plasma_frequency_eV": 4.04, "highest_plasma_frequency_eV": 4.33, "resistivity_times_mean_free_path_along_best_axis_1e-16_ohm_m2": 14.3, "resistivity_times_mean_free_path_along_worst_axis_1e-16_ohm_m2": 18.1}, "ground_state": {"method": "r²SCAN", "program": "dft", "energy_above_hull_meV_per_atom": 0, "magnetic_order": "none"}, "notes_on_the_results": {"notes": ["The plasma frequency is 4.04 eV in the ab plane and 4.33 along c, with a root mean square of 4.14. On their own k-mesh, these sums have 0.34 states per eV and atom at the Fermi level.", "The resistivity times λ is 18.1 × 10⁻¹⁶ Ω m² in the ab plane and 14.3 along c, with a harmonic mean of 16.6."]}, "run_times": {"this_property": ["r²SCAN single point with band energies, 3 runs (6 atoms, 640 k-points): from 14 s (bands at 98 k-points) to 20 s (bands at 320 k-points) on 4 vCPUs (AMD EPYC), summing to 50 s.", "BoltzTraP2, band interpolation and Boltzmann transport, 2 runs (6 atoms, 4 bands): 7 s (216 irreducible k-points) and 8 s (98 irreducible k-points) on 4 vCPUs (AMD EPYC).", "Together these used 4.3 vCPU-minutes."]}}